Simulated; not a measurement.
{"formula": "C14H8Se2", "space_group": "P2_1/c", "property": "spin–orbit splittings at the band edges", "method": {"name": "r²SCAN with spin–orbit coupling", "program": "dft", "known_error": "In our tests on 11 semiconductors with no atom heavier than tellurium, r²SCAN's split-off energies were typically 5% under the measured ones (in Carrier and Wei, arXiv:cond-mat/0403409), while its gaps are usually too narrow, and its spin splittings have had only one test against measurement (Sakano et al., arXiv:1205.3005)."}, "notes": ["The bands, and so the gap, were made self-consistent with spin–orbit coupling, with no atom moved.", "The crystal has an inversion, which with time reversal keeps every level twofold, so no band's spins are split.", "The remaining notes are on the crystal's structure and ground state.", "In a crystal of molecules, the gap in r²SCAN+rVV10 was typically 35 to 45% narrower than by G₀W₀ in our tests."], "values": {"r²SCAN_gap_without_the_coupling_eV": 2.55, "r²SCAN_gap_with_the_coupling_eV": 2.55, "valence_top_at": "Γ", "conduction_bottom_at": "Γ", "valence_spin_splitting_meV": 0, "valence_spin_splitting_coefficient_α_eV_Å": 0, "conduction_spin_splitting_meV": 0, "conduction_spin_splitting_coefficient_α_eV_Å": 0}, "structure": {"cell": {"a": 11.854, "b": 5.98, "c": 8.134, "beta": 108.32}, "sites": [["C", "4e", 0.0267, 0.0902, 0.4751], ["C", "4e", 0.1533, 0.0872, 0.523], ["C", "4e", 0.2024, 0.6068, 0.1188], ["C", "4e", 0.2302, 0.2408, 0.483], ["C", "4e", 0.3239, 0.6474, 0.1734], ["C", "4e", 0.3513, 0.199, 0.5358], ["C", "4e", 0.398, 0.0058, 0.6305], ["H", "4e", 0.1944, 0.1097, 0.9095], ["H", "4e", 0.3595, 0.7031, 0.7468], ["H", "4e", 0.4102, 0.1834, 0.0022], ["H", "4e", 0.4927, 0.5271, 0.1696], ["Se", "4e", 0.0855, 0.7027, 0.6544]], "relaxed_in": "r²SCAN+rVV10", "starting_structure": "a measured one from the Crystallography Open Database"}, "ground_state": {"method": "r²SCAN+rVV10", "program": "dft", "energy_above_hull_meV_per_atom": 206, "magnetic_order": "none"}, "notes_on_the_results": {"notes": ["Without the coupling, neither edge is a threefold level that lies clear of the other bands, so no split-off energy is given.", "The remaining notes are on the crystal's structure and ground state.", "Its volume ends 6% smaller than in the measured structure from which it began. The calculation leaves out thermal and zero-point expansion."]}, "run_times": {"this_property": ["r²SCAN single point (48 atoms, 18 k-points): 30 s on 4 vCPUs (Intel Xeon).", "r²SCAN single point (48 atoms, 80 k-points): 14 s on 16 vCPUs (AMD EPYC).", "r²SCAN single point with band energies, 3 runs (48 atoms, 18 k-points): from 7 s (bands at 8 k-points) to 15 s (bands at 53 k-points) on 16 vCPUs (AMD EPYC), summing to 30 s.", "r²SCAN+SOC single point with band energies (48 atoms, 18 k-points, with a search for the band edges over many further k-points): 23 s on 16 vCPUs (AMD EPYC).", "Together these used 20 vCPU-minutes."]}}